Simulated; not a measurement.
{"series": "The hop of an interstitial Ti in crystals with a gap, at the charge 0", "what_changes": "the host", "about": "These values are gathered from the members' own records, and the series may have further members that aren't given here. A pair of members is compared in the methods that have both. The methods disagree on it if two put it in opposite orders, each by more than any stated margin, and it's otherwise too close to tell if one is within that margin. Signs are counted likewise. A percentage is null where the mean size is within the margin. Agreement between methods doesn't show that they're right.", "quantities": [{"quantity": "the migration volume, in Å³", "methods_and_checks": ["Plane-wave PAW DFT, from supercells' stresses, with each method on its own lattice. This kind missed its check against measurements. The main methods missed five measured migration volumes, all small, by 93% of their mean size on average. Only one was in a host with a gap, germanium, where r²SCAN has the right sign but over twice the size. No saddle's anisotropy was checked. A migration volume can depend on the supercell's size, mostly in oxides and Ge. In r²SCAN a larger supercell changed 13 of 77 migration volumes by over 10% and 0.5 Å³, with a median of 19% among those. Ten of them were among the 32 in oxides, and two among the five in Ge."], "members": [{"member": "diamond", "r²SCAN": 0.1, "HSE06": 0.1, "PBEsol": 0.0}, {"member": "silicon", "r²SCAN": 10.2, "HSE06": 10.3, "PBEsol": 10.2}, {"member": "zinc-blende BAs", "r²SCAN": 7.4, "HSE06": 7.2, "PBEsol": 7.0}], "agreement": {"margin": 0.7, "all methods": {"on_each_member's_sign": {"agree": 2, "disagree": 0, "too_close_to_tell": 1}, "on_each_pair's_order": {"agree": 3, "disagree": 0}}, "HSE06 against r²SCAN": {"on_each_member's_sign": {"agree": 2, "disagree": 0, "too_close_to_tell": 1}, "on_each_pair's_order": {"agree": 3, "disagree": 0}, "mean_difference": -0.0333, "mean_absolute_difference_as_percent_of_the_mean_size": 1.7, "mean_absolute_difference_in_changes_between_members_as_percent_of_their_mean_size": 3.0}, "PBEsol against r²SCAN": {"on_each_member's_sign": {"agree": 2, "disagree": 0, "too_close_to_tell": 1}, "on_each_pair's_order": {"agree": 3, "disagree": 0}, "mean_difference": -0.167, "mean_absolute_difference_as_percent_of_the_mean_size": 2.8, "mean_absolute_difference_in_changes_between_members_as_percent_of_their_mean_size": 4.0}}}]}